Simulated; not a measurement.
{"formula": "SiSe2", "space_group": "P2_1/c", "property": "point defect", "of": {"defect": "interstitial Si"}, "method": {"name": "HSE06 supercell at one k-point, with the atoms held where r²SCAN+rVV10 left them after a search in PBEsol, and corrected for its size", "program": "VASP 6.6.1, with our DFT code for the band gap and the permittivities, and pydefect 0.10.1 for the correction", "known_error": "This sort of defect wasn't checked systematically, but donors' levels deeper than 0.1 eV were 0.3 eV from measured ones on average, and anion vacancies' 0.5 eV."}, "notes": ["Charges from +4 to −2 were calculated, in a supercell of 72 atoms whose images lie 9.6 Å apart. There, at one mean-value k-point, away from Γ, VASP relaxed 30 defect structures with PBEsol, and then, with r²SCAN+rVV10, the best at each charge that the defect held. A relaxation stops, often at its first step in the second functional, once it is predicted to gain under 4 meV more in the first or 8 meV in the second, and that gain is counted. One that runs out of steps may have up to 50 meV left. The size correction (after Kumagai and Oba) uses a static permittivity of 5.0 to 7.2 by axis.", "VASP then ran HSE06 on six of the defect's structures and on the perfect cell, with the atoms held. Those are the states that were stable in r²SCAN or might become so, and the hybrid hasn't tested any other charge. The valence-band top is the perfect cell's highest level, moved by r²SCAN's step from its k-point to the true top, and the gap of 3.2 eV is HSE06's by our DFT code.", "Each charge's spin was chosen in PBEsol, at a k-point that splits degenerate levels, so a higher one may be the true one. Only its likeliest places were calculated, so a lower one may have been missed. Only the nearest neighbours are listed, so longer bonds may be left out.", "The remaining notes are on the crystal's structure and ground state.", "The gap in r²SCAN+rVV10 is typically 20 to 30% too narrow, by our tests."], "caution": "Some of these results are doubtful; see the notes after them.", "structure": {"cell": {"a": 6.302, "b": 16.984, "c": 6.173, "beta": 100.23}, "sites": [["Si", "4e", 0.1231, 0.0644, 0.1221], ["Si", "4e", 0.3649, 0.1951, 0.3578], ["Se", "4e", 0.0084, 0.0488, 0.7524], ["Se", "4e", -0.0024, 0.6809, 0.2584], ["Se", "4e", 0.4929, 0.1918, 0.7288], ["Se", "4e", 0.4856, 0.0778, 0.2434]], "relaxed_in": "r²SCAN+rVV10", "starting_structure": "a calculated one from the Materials Cloud three-dimensional crystals database, as copied in the data set Massive Atomic Diversity"}, "values": {"host_band_gap_eV": 3.24, "stable_charges": [2, 0, -1, -2], "transition_levels": [{"charges": "+2/0", "above_valence_band_eV": 1.14, "below_conduction_band_eV": 2.1}, {"charges": "0/-1", "above_valence_band_eV": 2.63, "below_conduction_band_eV": 0.62}, {"charges": "-1/-2", "above_valence_band_eV": 2.8, "below_conduction_band_eV": 0.44}]}, "ground_state": {"method": "r²SCAN+rVV10", "program": "our DFT code", "energy_above_hull_meV_per_atom": 0, "magnetic_order": "none"}, "notes_on_the_results": {"notes": ["As the Fermi level rises through the gap, the defect's charge goes from +2 to 0, then −1, then −2. (+2/0) lies 1.14 eV above the valence-band top and 2.10 eV below the conduction-band bottom. It takes more than one electron at once (negative U), and there the charge +1 lies 0.11 eV higher. (0/−1) lies 2.63 eV above the valence-band top and 0.62 eV below the conduction-band bottom. (−1/−2) lies 2.80 eV above the valence-band top and 0.44 eV below the conduction-band bottom.", "Counting from the valence-band top, the study from r²SCAN+rVV10's energies, in the same gap, has (+2/+1) at 1.04 eV; (+1/0) at 1.08 eV; (0/−1) at 2.51 eV; (−1/−2) at 2.81 eV.", "At a charge of +2, it has 6 Se at 2.60 to 3.08 Å. At a charge of 0, it has 2 Se at 2.27 to 2.70 Å and 1 Si at 2.37 Å, and one Se atom has moved 1.1 Å away from it. At a charge of −1, with one unpaired electron and 51% of the atoms' spin on two Si, it has 3 Se at 2.30 to 2.76 Å and 1 Si at 2.32 Å, and one Se atom has moved 1.1 Å away from it. At a charge of −2, it has 3 Se at 2.31 to 2.79 Å and 1 Si at 2.32 Å, and one Se atom has moved 1.2 Å away from it.", "The charge −1 is stable by only 0.08 eV, which is within this method's error, so it may not be stable at all. HSE06 often makes so wide a gap too narrow, by a few tenths of an eV or, in the widest, by over 2 eV, so levels may lie further from one edge or both than is given, and one just inside the true gap may be missed."]}, "run_times": {"this_property": ["Our DFT code, r²SCAN single point, 2 runs (24 atoms): 21 s (16 k-points) and 58 s (64 k-points) on 4 vCPUs (Intel Xeon 6975P-C).", "Our DFT code, r²SCAN single point with band energies, 4 runs (24 atoms): from 17 s (30 k-points, bands at 4 k-points) to 80 s (16 k-points, bands at 30 k-points) on 4 vCPUs, summing to 3.1 min.", "Our DFT code, HSE06 single point with band energies (24 atoms, 16 k-points, bands at 2 k-points): 3.0 min on 32 vCPUs (AMD EPYC).", "Our DFT code, r²SCAN DFPT Γ-point phonons, permittivity and Born charges with their ground state (24 atoms, 30 k-points, further k-points of its own for the field's response): 8 s on one H100 GPU.", "pydefect, finite-size charge corrections, 35 runs: 2 to 3 s each on 4 vCPUs (AMD EPYC), summing to 79 s.", "Its runs, timed or not, include those on the perfect crystal, and the semilocal search for the defect's structures."]}}